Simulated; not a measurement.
{"formula": "TaNbO4", "space_group": "P2/c", "property": "orbital make-up of the electronic states", "method": {"name": "r²SCAN, with Löwdin's projections of the states", "program": "our DFT code", "known_error": "In our tests on 61 crystals, our DFT code and VASP agreed within 0.05 eV on a centre and 1 point on a share nine times in ten, but another choice of orbitals often changes a share by 10 to 60% of itself, and typically moves a centre by 0.1 eV, or by 0.3 for an early metal's d and 0.7 for a metal's p."}, "notes": ["Our DFT code projects the states on free atoms' orbitals, made orthogonal by Löwdin's method, and our own script averages over energy, so counts and shares are approximate.", "A shell's centre is the mean energy of the middle 80% of its filled states, over all its element's atoms, and its marks are the means around their 10% and 90% points. Its count includes its share of the bonds, so a formally empty shell has one too.", "What a shell has below the lowest energy that is counted, as in the 2s bands of N, O and F, is left out, so its count can be short.", "Energies are from the Fermi level, and states are counted down to −12 eV. A shell may have gaps between its marks, so its centre is a mean and needn't be a level. Weight in a distant band can pull a mark far out, and the centre too.", "Densities of states are of both spins, and are converged to about 5%, except beside narrow peaks and in dips. Those at the Fermi level are averaged over about 0.1 eV, so beside a steep edge they take in its tail.", "The rest of the states lies in shells that aren't named, such as most elements' outer s, or in no orbital, as between the atoms. Most metals' empty p shells aren't projected on, so their neighbours' counts and shares take in part of that weight.", "These states are calculated without spin–orbit coupling, which would split Ta 5d."], "caution": "The crystal's structure or ground state is in some doubt; see the notes after the results.", "structure": {"cell": {"a": 4.908, "b": 5.787, "c": 4.976, "beta": 93.54}, "sites": [["Ta", "2e", 0, 0.1591, 0.25], ["Nb", "2f", 0.5, 0.618, 0.25], ["O", "4g", 0.2225, 0.1178, 0.5902], ["O", "4g", 0.2447, 0.3626, 0.0861]], "relaxed_in": "r²SCAN", "starting_structure": "a calculated one from the Alexandria database"}, "values": {"filled_shells": {"Ta 5d": {"electrons_per_atom": 2.4, "centre_eV": -7.14, "lower_mark_eV": -8.5, "upper_mark_eV": -3.4}, "Nb 4d": {"electrons_per_atom": 3.2, "centre_eV": -3.66, "lower_mark_eV": -8.1, "upper_mark_eV": -0.3}, "O 2p": {"electrons_per_atom": 4.9, "centre_eV": -6.02, "lower_mark_eV": -8.2, "upper_mark_eV": -4.2}}, "states_at_the_fermi_level_per_eV_per_atom": 0.12, "mean_states_per_eV_per_atom_in_ranges_from_the_fermi_level": {"−1.5 to 0 eV": 0.22, "−0.3 to 0 eV": 0.23, "0 to 0.3 eV": 0.09, "0 to 1.5 eV": 0.41}, "shares_at_the_fermi_level_percent": {"Nb 4d": 74, "O 2p": 12, "Ta 5d": 11, "the rest": 2}, "states_at_the_fermi_level_per_eV_per_atom_of_its_element": {"Ta 5d": 0.079, "Nb 4d": 0.54, "O 2p": 0.022}}, "ground_state": {"method": "r²SCAN", "program": "our DFT code", "energy_above_hull_meV_per_atom": 71, "magnetic_order": "none"}, "notes_on_the_results": {"notes": ["Within 1.5 eV of the Fermi level the density of states, per eV and atom and averaged over about 0.1 eV, is highest (0.82) at +1.40 eV. Unaveraged, it is under 0.002, as in a gap or a very light band, from about −3.67 to −1.17 eV.", "The remaining notes are on the crystal's structure and ground state.", "Another structure of this formula, one from OQMD in space group C2/m, lies 14 meV per atom below the crystal.", "The ground state's bands, in r²SCAN, touch or overlap only slightly, and that functional can close a real gap."]}, "run_times": {"this_property": ["Our DFT code, r²SCAN single point with density of states (12 atoms, 294 k-points, 2,184-point k-mesh for the density of states): 30 s on 16 vCPUs (AMD EPYC)."]}}